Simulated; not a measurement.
{"film": "amorphous In–Ga–Zn oxide (In:Ga:Zn = 1:1:4)", "defect": "one added H", "method": "Plane-wave PAW DFT in VASP 6.6.1, with the potentials In_d, Ga_d_GW, Zn, O and H, at 450 eV, in a periodic amorphous cell of about 72 metal atoms, made self-consistent at the one k-point (¼, ¼, ¼). Each run begins with a rough one in PBEsol, which in a charged cell gives a BRMIX warning, as it starts from neutral atoms. Every run is a single point at a structure that r²SCAN relaxed in our DFT code, in a cell that a learned potential had quenched. A defect's structure is a minimum from a search about one site. It needn't be the lowest there, nor its charge the stable one. The cell has one defect for about 100 O, and a uniform background cancels any charge. Its O are matched to the perfect film's by the least movement, which also names any vacant site, and a distance from the defect is from the nearest of that site and its H. r²SCAN and LAK are meta-GGAs, and HSE06 is a screened hybrid. A quadrupole coupling, as NMR sees it, is C_Q = eQV_zz/h, where V_zz is the largest principal value in size of the electric field gradient at the nucleus, with the atoms at rest and no spin. η is that tensor's asymmetry, from 0 to 1, and near 1 the sign of C_Q means little. Q is 2.85783 for ²H, −25.58 for ¹⁷O, 772 for ¹¹⁵In, 107 for ⁷¹Ga and 122 for ⁶⁷Zn, in mb (Pyykkö, Mol. Phys. 116, 1328, 2018), the last good to 8%. The cores are frozen, so their polarisation is left out. The atoms described are any H, any hydroxyl's O, the nearest metal to any H on metal and, where electrons are trapped, the nearby metal or pair of metals whose spheres gain most s electrons in r²SCAN. Beside an H, those must also match the metals that hold the electrons in our DFT code. If that leaves no O or no metal, the most changed one is added, which is that within 4 Å whose 1s level the defect moves most, up or down. In, Ga and Zn count as bonded to O within 2.65, 2.35 and 2.5 Å, and to H within 2.45, 2.2 and 2.25, and H to O within 1.3.", "film's_making": "The film is modelled by 6 cubic, periodic and stoichiometric cells of 156 atoms, with no surface and no hydrogen of their own. A learned potential cooled each from a melt, at 10 K/ps from 1,900 to 700 K, at no pressure. 2 more of this film's cells were dropped for beginning to crystallise. r²SCAN relaxed the cells to zero pressure, though a cube keeps a shear stress of about 1 GPa, and aged them: it put a vacancy (neutral, and +2) or a proton at each O, or a hydride beside each metal atom, relaxed, undid that and relaxed again, and kept any form that was over 0.04 eV lower with no O–O or metal–metal bond. A wider search can still find lower ones. A sputtered or ALD film isn't made so, and its structure may differ.", "known_errors": "Against PySCF's r²SCAN with all electrons in 11 small molecules, the gradients at In, Ga and Zn were on average 10 to 12% too small with the usual potentials, and 2 to 4% with semicore ones, which free the next s and p shells. With either they were about 4% too small at O, and 3% too large at H. In four cells of amorphous InGaZnO₄, semicore potentials raised In's by 10%, Ga's by 9% and Zn's by 4%. No value here is corrected for that. In five defects' cells with the usual potentials, a cutoff of 600 eV or four k-points moved an element's in r²SCAN by under 1% on average. No larger cell was tried, and no second code has repeated a film.", "lab_check": "Against seven measured couplings of Zn, Ga and O in crystalline oxides and hydroxides, r²SCAN's median miss was 20%, which misses our bar of 15%, LAK's 20% and HSE06's 18%. r²SCAN's were 20 to 26% too small at three Ga, 43% at the one Zn, and up to 17% too large at three O. With semicore potentials, which we tried afterwards, its median miss was 18%. We found none at In or H, or in a film.", "series": "Quadrupole couplings: added H atoms in amorphous In–Ga–Zn oxide (In:Ga:Zn = 1:1:4)", "cell": {"name": "cell 3, site 145", "atoms_with_no_defect": "In12 Ga12 Zn48 O84", "side_Å": 12.46, "film's_density_g/cm³": 5.7}, "charge": "+1", "hydrogen_is": "a hydroxyl", "atoms_within_4_Å_of_the_defect_or_described_below,_by_their_numbers_in_this_cell,_xyz_in_Å": "H 156: 0.00 0.00 0.00; O 154: 0.61 -0.61 0.47; O 145: -1.00 1.46 -0.68; Zn 58: 2.43 -0.32 -0.43; Zn 46: 0.86 0.19 2.34; Zn 42: -0.42 -2.50 0.35; Zn 27: -0.45 2.55 0.89; O 92: -0.73 1.36 2.53; O 134: -2.24 -1.97 -0.14; Ga 12: -2.84 1.32 -0.75; Zn 68: -0.30 2.30 -2.28; O 79: 2.19 -1.36 -2.04; Zn 49: -2.31 -1.41 -1.91; O 111: 3.00 1.45 -0.78; O 72: -0.93 -2.44 2.24; In 7: -2.66 -1.30 1.76; Zn 66: 0.83 -0.78 -3.40; O 77: -3.45 0.56 0.84; O 138: 2.71 1.02 2.19; O 98: -0.83 -1.80 -3.12; O 141: 0.81 1.12 -3.50; Zn 35: 2.67 2.56 0.90; Zn 45: 1.68 -3.11 -1.51; O 89: 1.05 3.63 0.74; Zn 48: -2.72 1.82 2.26; O 144: 3.71 -1.27 0.81", "nuclei": [{"nucleus": "²H of atom 156", "is": "a hydroxyl's H", "neighbours_(and_how_many_O_each_metal_has)": "nearest O at 0.987 and 1.90 Å; its O has Zn at 2.05 Å (4 O), Zn at 2.05 Å (4 O), Zn at 2.15 Å (4 O)", "C_Q_MHz": {"r²SCAN": 0.232, "LAK": 0.231, "HSE06": 0.233}, "η": {"r²SCAN": 0.02, "LAK": 0.02, "HSE06": 0.02}}, {"nucleus": "¹⁷O of atom 154", "is": "a hydroxyl's O", "neighbours_(and_how_many_O_each_metal_has)": "Zn at 2.05 Å (4 O), Zn at 2.05 Å (4 O), Zn at 2.15 Å (4 O); H at 0.987 Å", "from_the_defect_Å": 0.99, "in_the_perfect_film": "Zn at 1.94 Å (4 O), Zn at 1.94 Å (4 O), Zn at 1.94 Å (4 O), Zn at 2.27 Å (5 O)", "moved_from_there_Å": 0.85, "in_the_perfect_film_in_r²SCAN": {"C_Q_MHz": 2.36, "η": 0.95}, "C_Q_MHz": {"r²SCAN": -4.81, "LAK": -5.14, "HSE06": -4.89}, "η": {"r²SCAN": 0.33, "LAK": 0.3, "HSE06": 0.33}}, {"nucleus": "⁶⁷Zn of atom 42", "is": "the most changed metal within 4 Å", "neighbours": "O at 1.91, 1.96, 1.96 and 2.15 Å; nearest metal Zn at 2.87 Å", "from_the_defect_Å": 2.56, "in_the_perfect_film": "O at 1.94, 1.97, 1.99 and 2.02 Å; nearest metal Zn at 2.80 Å", "moved_from_there_Å": 0.22, "in_the_perfect_film_in_r²SCAN": {"C_Q_MHz": 21.3, "η": 0.49}, "C_Q_MHz": {"r²SCAN": -21.5, "LAK": -21.9, "HSE06": -22.6}, "η": {"r²SCAN": 0.89, "LAK": 0.87, "HSE06": 0.86}}], "other_atoms_within_4_Å": {"columns": "the atom (and its neighbours), its distance from the defect in Å, C_Q in MHz in the perfect film in r²SCAN, the same here in r²SCAN, LAK and HSE06, and η here in r²SCAN", "rows": ["O 145 (GaZn2) 1.90 4.06 2.85 2.64 2.95 0.48", "Zn 58 (4 O) 2.49 -21.8 -16.1 -16.4 -17.0 0.95", "Zn 46 (4 O) 2.50 17.5 -15.6 -16.0 -16.3 0.64", "Zn 27 (4 O) 2.73 -19.8 -20.8 -21.1 -21.7 0.62", "O 92 (Zn4) 2.96 3.31 3.19 -3.05 3.31 0.99", "O 134 (InZn2) 2.98 3.56 -3.28 -2.99 -3.48 0.81", "Ga 12 (4 O) 3.23 6.4 5.7 5.7 5.9 0.37", "Zn 68 (4 O) 3.25 19.5 17.7 18.2 18.1 0.40", "O 79 (Zn4) 3.29 -1.38 -1.48 -1.38 -1.56 0.85", "Zn 49 (4 O) 3.31 25.2 23.4 23.9 24.0 0.75", "O 111 (Zn4) 3.42 2.68 2.46 2.27 2.57 0.88", "O 72 (InZn3) 3.44 -2.97 2.66 -2.57 2.78 0.98", "In 7 (5 O) 3.45 244 -250 -249 -268 0.81", "Zn 66 (4 O) 3.59 14.4 14.0 14.3 14.3 0.94", "O 77 (InGaZn2) 3.60 3.61 3.48 3.33 3.57 0.31", "O 138 (GaZn3) 3.63 1.89 1.96 1.90 2.03 0.55", "O 98 (InZn3) 3.70 1.48 1.57 1.44 1.67 0.19", "O 141 (Zn4) 3.76 1.98 2.04 1.95 2.08 0.15", "Zn 35 (5 O) 3.81 18.2 18.0 18.4 18.2 0.33", "Zn 45 (4 O) 3.85 20.8 19.7 20.0 20.0 0.81", "O 89 (GaZn3) 3.85 2.44 2.48 2.36 2.53 0.77", "Zn 48 (4 O) 3.97 -18.6 -19.4 -19.8 -20.2 0.78", "O 144 (InZn3) 4.00 -3.29 -2.71 -2.59 -2.86 0.14"]}, "run_times": ["r²SCAN ground state, with core levels and field gradients, in VASP, 2 runs (156 to 157 atoms): 345 to 456 s each on 16 vCPUs (AMD EPYC).", "LAK ground state, with core levels and field gradients, in VASP (157 atoms): 450 s on 16 vCPUs (AMD EPYC).", "HSE06 ground state, with core levels and field gradients, in VASP (157 atoms): 2,817 s on 16 vCPUs (AMD EPYC)."]}